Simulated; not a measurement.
{"film": "amorphous SrTiO₃", "guest": "Ti", "charge": "+4", "method": "Plane-wave PAW DFT in our DFT code, at Γ, in fixed periodic cells with one added atom of the guest. Many starts were proposed by a learned potential, and r²SCAN found every structure here, with a cutoff of 330 eV, coarse grids and a held total spin. Energies are single points at those structures, with a free spin and the program's search for lower electronic states, in r²SCAN, r²SCAN+rVV10 and PBEsol at 570 eV, and in HSE06 and DD-PBE0 at 510 eV. (The cutoffs are smooth, and the program's warnings quote their upper ends, 10% higher.) Another method may prefer another site, spin or path than r²SCAN's. DD-PBE0 is PBE0 with 1/ε∞ of exact exchange, here 0.26. A full shell with a wide gap was tested for a magnetic state only in r²SCAN. There is no spin–orbit coupling, and no thermal or zero-point term. A cell's highest filled and lowest empty Kohn–Sham levels are given where they lie at the guest, shifted for its images, which can put them outside the gap.", "cells": "The film is modelled by 6 periodic cells, with no surface, which were chosen from 8 for a low energy and a wide gap. First the learned potential PET-MAD-S 1.6 quenched them from the melt at a median rate of about 60 K/ps, with springs to keep hot anions from pairing. r²SCAN, in an earlier build of our DFT code, then aged each by keeping whichever of over 100 local disturbances lowered it, and r²SCAN+rVV10 relaxed it to zero stress. This record uses 2 of them.", "check_against_measurements": "This film and charge haven't been checked. In the method's main check, which it missed, singly charged ions' barriers in SiO₂ and As₂Se₃ were about a quarter too low. Six looser comparisons were from 56% too low to 31% too high, and four disputed or doubtful measurements were missed by factors of 2 to 9.", "known_errors": "Cells' barriers scatter by a median 21% of their mean. A missed chain leaves a barrier too high, and a missed site too low. Searched twice as hard from another seed, 11 barriers under 2.8 eV moved by a mean of 7% (37% at worst). Higher ones are usually too high: 11 moved by a mean of 12% (39% at worst), mostly downwards. The RPA, at r²SCAN's structures, differed from 113 full shells' barriers by a mean of 4%, and VASP's r²SCAN from 14 barriers by 1%. In cells four times as large, 9 barriers at charge +1 moved by a mean of 1.4%, and 3 other saddles weren't found again. Real films have rarer and deeper traps, and other defects, than a few small cells do.", "film_alone": {"atoms_in_a_cell": {"O": 63, "Sr": 21, "Ti": 21}, "density_g_per_cm3": 4.22, "r²SCAN_permittivity_at_Γ_as_a_median_of_three_cells": {"static": 15.32, "optical": 3.8}, "gap_at_Γ_eV": {"r²SCAN": 3.57, "r²SCAN+rVV10": 3.56, "PBEsol": 3.17, "HSE06": 4.8, "DD-PBE0": 5.67}}, "definitions": "A cell's barrier is the highest top on the lowest chain of hops found that takes the guest from its lowest site to a site at least 10 Å away, and counts from the lowest site. The search, in r²SCAN, pulled the guest from the low sites in many directions, ran elastic bands between some of them, converged the saddles that mattered, and relaxed to both sides of each. The other methods were run only at the first site and r²SCAN's one or two highest tops, so they can miss their own highest. It's that atom's own barrier, with no field and no other defect. The charge is the whole cell's, and the barrier has no correction for its images. The film's strain energy is that of its atoms as they stand, with the guest taken away, over the untouched film. Its lasting change compares the last site with the first, each emptied and relaxed. Two of the film's atoms count as bonded up to 0.33 Å over their covalent radii's sum, unless both are Si, Ge, B or P and they share two or more N, O or C neighbours. A bond is listed as broken or made only if their distance also changes by over 0.5 Å, and a metal's contacts with metals, Si or Ge aren't listed.", "this_charge's_mean_energy_over_the_stablest_at_mid-gap_eV": {"r²SCAN": 0.0, "HSE06": 0.0}, "mean_barrier_eV": {"r²SCAN": 4.39, "r²SCAN+rVV10": 4.37, "PBEsol": 4.04, "HSE06": 4.44, "DD-PBE0": 4.45}, "methods_spread_percent_of_r²SCAN's": 9, "methods_agree_on_the_cells'_order": true, "rates": {"about": "log₁₀ of the rate a second of such a move, from each method's mean barrier, with an assumed prefactor of 10¹³ a second, no field, and the film and the charge unchanged. An error of 0.2 eV is 1.5 powers of ten at 400 °C.", "100 °C": {"r²SCAN": -46.3, "r²SCAN+rVV10": -46.0, "PBEsol": -41.6, "HSE06": -47.0, "DD-PBE0": -47.1, "r²SCAN's_slowest_and_fastest_cells": [-59.1, -33.4]}, "400 °C": {"r²SCAN": -19.9, "r²SCAN+rVV10": -19.7, "PBEsol": -17.2, "HSE06": -20.2, "DD-PBE0": -20.3, "r²SCAN's_slowest_and_fastest_cells": [-27.0, -12.7]}}, "by_cell": {"cell 1": {"search": "7 paths that a learned potential proposed, 460 pulls and 16 bands met 479 sites and 53 converged saddles, in 35,713 force calls, of which the last 3,009 gained little or nothing.", "barrier_eV": {"r²SCAN": 5.34, "r²SCAN+rVV10": 5.29, "PBEsol": 4.97, "HSE06": 5.49, "DD-PBE0": 5.5, "RPA on r²SCAN's orbitals, at Γ only, with a screening cutoff of 400 eV": 5.18}, "r²SCAN": {"lowest_site": {"film's_bonds_changed": {"broken": {"Sr–O": 22, "Ti–O": 7}, "made": {"Sr–O": 22, "Ti–O": 8}}, "neighbours_Å": "O 1.75, O 1.88, O 1.90, O 1.91, O 2.08", "guest's_Bader_charge_e": 2.24, "cell's_moment_μB": 0, "film's_strain_energy_eV": 9.52, "atoms_within_3.6_Å_of_the_guest_xyz": "O 0.86 1.46 -0.45; O -1.09 -0.03 1.53; O 0.24 -1.64 -0.93; O -1.65 0.36 -0.89; O 1.32 -1.01 1.24; Ti -2.81 0.61 0.62; Ti 1.29 -2.74 0.27; Sr -2.15 -2.27 -1.08; Ti 0.72 -1.72 3.00; Ti -1.08 1.06 3.23"}, "highest_top": {"distance_from_the_lowest_site_Å": 7.7, "film's_bonds_changed_since_then": {"broken": {"Sr–O": 23, "Ti–O": 8}, "made": {"Ti–O": 9, "Sr–O": 18}}, "neighbours_Å": "O 1.79, O 1.81, O 1.82, O 1.85, O 2.64", "guest's_Bader_charge_e": 2.19, "cell's_moment_μB": 0, "film's_strain_energy_eV": 11.34, "atoms_within_3.6_Å_of_the_guest_xyz": "O -1.71 0.07 -0.53; O -0.37 0.16 1.76; O 0.28 -1.30 -1.24; O 1.23 1.32 -0.38; Ti -1.62 -1.78 -0.95; O -0.91 -2.41 0.59; O 2.08 -1.33 1.55; Ti 0.42 -1.51 2.59; Ti 0.73 2.98 0.73; Sr -1.24 1.53 -2.50; O -0.40 3.24 -0.76; Sr -2.76 1.32 1.37; Ti 3.03 1.15 -1.13; Ti 2.67 0.33 2.30; O 1.99 2.08 2.14"}, "hops": [{"top_eV": 4.32, "top_is": "the highest point of a pull or a band, as no saddle converged", "neighbours_at_the_top_Å": "O 1.75, O 1.82, O 1.88, O 1.90, O 2.70", "next_site_eV": 2.25, "neighbours_there_Å": "O 1.74, O 1.85, O 1.96, O 1.97, O 2.15", "guest_moves_Å": 3.9, "film's_largest_move_Å": 4.3, "lesser_sites_passed": 4}, {"top_eV": 3.61, "top_is": "the highest point of a pull or a band, as no saddle converged", "neighbours_at_the_top_Å": "O 1.77, O 1.79, O 1.88, O 1.92", "next_site_eV": 2.03, "neighbours_there_Å": "O 1.75, O 1.87, O 1.91, O 1.96, O 2.12", "guest_moves_Å": 3.1, "film's_largest_move_Å": 3.5, "lesser_sites_passed": 4}, {"top_eV": 3.61, "top_is": "the highest point of a pull or a band, as no saddle converged", "neighbours_at_the_top_Å": "O 1.74, O 1.88, O 1.91, O 2.06, O 2.08, O 2.46", "next_site_eV": 2.61, "neighbours_there_Å": "O 1.73, O 1.87, O 1.91, O 1.98, O 2.05", "guest_moves_Å": 3.0, "film's_largest_move_Å": 1.8, "lesser_sites_passed": 2}, {"top_eV": 5.34, "top_is": "the highest point of a pull or a band, as no saddle converged", "neighbours_at_the_top_Å": "O 1.79, O 1.81, O 1.82, O 1.85, O 2.64", "next_site_eV": 2.16, "neighbours_there_Å": "O 1.88, O 1.89, O 1.90, O 1.92, O 2.01, O 2.18", "guest_moves_Å": 1.4, "film's_largest_move_Å": 2.6, "lesser_sites_passed": 2}, {"top_eV": 5.17, "top_is": "the highest point of a pull or a band, as no saddle converged", "neighbours_at_the_top_Å": "O 1.71, O 1.88, O 1.92, O 2.15, O 2.17, O 2.53", "next_site_eV": 2.78, "neighbours_there_Å": "O 1.74, O 1.81, O 1.85, O 1.95", "guest_moves_Å": 2.2, "film's_largest_move_Å": 2.3, "lesser_sites_passed": 1}, {"top_eV": 4.58, "neighbours_at_the_top_Å": "O 1.73, O 1.86, O 1.96, O 2.07, O 2.44, O 2.67", "next_site_eV": 3.66, "neighbours_there_Å": "O 1.74, O 1.87, O 1.93, O 1.97, O 1.97", "guest_moves_Å": 2.2, "film's_largest_move_Å": 1.1, "lesser_sites_passed": 1}], "film's_bonds_changed_at_the_end": {"broken": {"Sr–O": 36, "Ti–O": 18}, "made": {"Sr–O": 31, "Ti–O": 16}}, "lasting_change_in_the_film_eV": -1.69}}, "cell 2": {"search": "11 paths that a learned potential proposed, 285 pulls and 12 bands met 259 sites and 55 converged saddles, in 18,064 force calls, of which the last 4,788 gained little or nothing.", "barrier_eV": {"r²SCAN": 3.44, "r²SCAN+rVV10": 3.45, "PBEsol": 3.11, "HSE06": 3.39, "DD-PBE0": 3.4}, "r²SCAN": {"lowest_site": {"film's_bonds_changed": {"broken": {"Sr–O": 11, "Ti–O": 5}, "made": {"Sr–O": 13, "Ti–O": 3}}, "neighbours_Å": "O 1.81, O 1.85, O 1.90, O 1.93, O 2.02", "guest's_Bader_charge_e": 2.26, "cell's_moment_μB": 0, "film's_strain_energy_eV": 8.66, "atoms_within_3.6_Å_of_the_guest_xyz": "O -1.59 -0.82 0.28; O 0.16 1.30 -1.32; O 1.04 -1.01 -1.24; O 1.34 -0.46 1.32; O -0.62 1.17 1.52; Ti 0.09 -0.57 2.80; Ti -2.48 0.57 1.62; Ti 1.25 0.18 -2.77; Sr -1.00 3.24 0.17; O 2.78 1.99 -0.32; Ti 1.09 -2.98 -1.39; Sr 3.53 -0.28 -0.39"}, "highest_top": {"distance_from_the_lowest_site_Å": 2.6, "film's_bonds_changed_since_then": {"broken": {"Sr–O": 8, "Ti–O": 2}, "made": {"Sr–O": 8, "Ti–O": 3}}, "neighbours_Å": "O 1.80, O 1.81, O 1.84, O 1.92, O 2.81, Sr 2.97", "guest's_Bader_charge_e": 2.18, "cell's_moment_μB": 0, "film's_strain_energy_eV": 11.01, "atoms_within_3.6_Å_of_the_guest_xyz": "O -1.50 0.94 -0.29; O 0.86 -1.18 -1.08; O 0.15 -0.01 1.83; O 1.18 1.50 0.16; Ti -0.17 2.11 1.45; O -2.00 -1.83 0.72; Sr 2.79 -0.47 0.89; O 0.76 1.20 -2.75; Sr -2.56 -0.90 -1.54; Ti 0.93 -0.59 -2.96; O 1.53 -2.60 1.48; O -1.90 1.75 2.25; O -0.80 -1.04 -3.18; Sr -1.99 -0.69 2.88"}, "hops": [{"top_eV": 3.44, "neighbours_at_the_top_Å": "O 1.80, O 1.81, O 1.84, O 1.92, O 2.81, Sr 2.97", "next_site_eV": 1.79, "neighbours_there_Å": "O 1.78, O 1.84, O 1.87, O 1.98, O 2.08", "guest_moves_Å": 4.0, "film's_largest_move_Å": 2.0, "lesser_sites_passed": 3}, {"top_eV": 2.69, "top_is": "the highest point of a pull or a band, as no saddle converged", "neighbours_at_the_top_Å": "O 1.78, O 1.86, O 1.98, O 2.02, O 2.03, O 2.85", "next_site_eV": 0.89, "neighbours_there_Å": "O 1.79, O 1.81, O 1.85, O 1.85", "guest_moves_Å": 1.6, "film's_largest_move_Å": 2.8, "lesser_sites_passed": 2}, {"top_eV": 2.74, "top_is": "the highest point of a pull or a band, as no saddle converged", "neighbours_at_the_top_Å": "O 1.78, O 1.83, O 1.88, O 1.92, O 2.38", "next_site_eV": 1.37, "neighbours_there_Å": "O 1.83, O 1.87, O 1.91, O 1.93, O 1.95", "guest_moves_Å": 3.1, "film's_largest_move_Å": 1.5, "lesser_sites_passed": 2}, {"top_eV": 2.91, "top_is": "the highest point of a pull or a band, as no saddle converged", "neighbours_at_the_top_Å": "O 1.84, O 1.85, O 1.92, O 2.00, O 2.00, O 2.67", "next_site_eV": 0.42, "neighbours_there_Å": "O 1.72, O 1.83, O 1.89, O 1.92, O 2.58", "guest_moves_Å": 1.2, "film's_largest_move_Å": 1.9}, {"top_eV": 3.09, "neighbours_at_the_top_Å": "O 1.79, O 1.86, O 1.86, O 1.89, O 2.70, O 2.84", "next_site_eV": 1.84, "neighbours_there_Å": "O 1.92, O 1.94, O 1.94, O 1.96, O 1.96, O 2.19", "guest_moves_Å": 3.1, "film's_largest_move_Å": 1.9, "lesser_sites_passed": 2}, {"top_eV": 2.87, "neighbours_at_the_top_Å": "O 1.79, O 1.84, O 1.85, O 1.85, O 2.46", "next_site_eV": 1.83, "neighbours_there_Å": "O 1.73, O 1.86, O 1.95, O 1.99, O 2.06", "guest_moves_Å": 2.0, "film's_largest_move_Å": 1.7, "lesser_sites_passed": 3}], "film's_bonds_changed_at_the_end": {"broken": {"Sr–O": 37, "Ti–O": 9}, "made": {"Sr–O": 32, "Ti–O": 8}}, "lasting_change_in_the_film_eV": 1.48}}}, "doubts": ["Some of these results are doubtful; see the notes after them."], "notes_on_the_results": {"doubts": ["The highest top in cell 1 is the highest point of a pull or a band, as no saddle converged, so it's rough, and more often too high than too low.", "In cell 2 the guest leaves the film damaged, so a lower way probably exists, which may be a collective one."]}, "run_times": ["further relaxations at one charge, in r²SCAN at the searches' cutoff, in our DFT code, 2 runs (106 atoms): 74 to 93 s each on one H100.", "a stretch of the search for hops, in r²SCAN at the searches' cutoff, in our DFT code, 5 runs (106 atoms): 396 to 2,351 s each on one H100.", "searches for saddles and their ends with a learned potential, and not DFT, 4 runs (106 atoms): 416 to 775 s each on one shared H100.", "saddles from proposed paths, in r²SCAN at the searches' cutoff, in our DFT code, 2 runs (106 atoms): 194 to 223 s each on one H100.", "single points in r²SCAN, with the search for lower states, in our DFT code, 8 runs (105 to 106 atoms): 294 to 1,250 s each on 8 vCPUs (AMD EPYC 9755).", "single points in r²SCAN, then r²SCAN+rVV10, then PBEsol, with the search for lower states, in our DFT code, 5 runs (106 atoms): 146 to 203 s each on 8 vCPUs (AMD EPYC 9755).", "single points in HSE06, then DD-PBE0, with the search for lower states, in our DFT code, 5 runs (106 atoms): 16 to 20 s each on one H100.", "relaxations of the film with the guest taken out, in r²SCAN at the searches' cutoff, in our DFT code, 2 runs (105 atoms): 550 to 655 s each on 4 vCPUs (AMD EPYC 9755).", "single point with r²SCAN, then the RPA, in our DFT code, 3 runs (106 atoms): 47 to 51 s each on one H100."]}